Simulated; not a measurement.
{"film": "amorphous In–Zn oxide (In:Zn = 1:2)", "defect": "one added O", "series": "Added O atoms in amorphous In–Zn oxide (In:Zn = 1:2), from site to site", "method": "Plane-wave PAW DFT in our DFT code, at the one k-point (¼, ¼, ¼) and at the film's own fixed lattice. r²SCAN found the structures, with the middle of a smooth cutoff at 330 eV in the searches and then at 540 eV. HSE06, DD-PBE0 and HISS are single points at those structures, at 510 eV. DD-PBE0 has 1/ε∞ = 0.249 of exact exchange, by the film's calculated ε∞, and HISS is a double range-separated hybrid. An even number of electrons was relaxed without spin, and then tested for a lower magnetic state in r²SCAN, but in the hybrids only at a peroxide's saddles with a narrow gap. \"HSE06, relaxed\" is no single point, but has each structure converged again in HSE06. At each charge DFT relaxed starting structures about the site. Where a first round of those gave a form of the wanted sort, with an even number of electrons, a learned potential proposed more. The lowest form of that sort was taken, which needn't be the lowest in the cell. Where hops were searched, it then settled, step by step, into any lower minimum that it reaches with its charge kept, either over less than 0.2 eV or, if that minimum is no hop away, by a way no higher than its lowest hop. The film wasn't annealed about it. At −2 the added O is an oxide ion like the rest, and is taken to be the one that is left over when all O are matched to the perfect film's sites by the least movement. At 0 two O are bonded, as a peroxide. The first starts lay within about 3.5 Å of the chosen O, and were followed wherever they relaxed to. The charge −1, which has one hole within 4.2 Å of the added O, was searched from their forms. A single hole counts as trapped if two atoms have at least 0.45 of its spin in r²SCAN, by Hirshfeld's moments. r²SCAN tends to spread a hole, and to distort the film too little about it. It may find none where a hybrid would, and the hybrids' single points may bind one too weakly. That, or a missed form, would make the correlation energy U too low. So a hole was also relaxed in HSE06 directly, with the metals pushed back from one O near the defect, and the spin set there. It began from r²SCAN's lowest minimum, or from the form with no hole, and r²SCAN's starts may include its result. In \"HSE06, relaxed\", levels and comparisons between sites take the lower of the two forms, unless that hole went over 4.2 Å away. Where it's over 0.1 eV the lower, those comparisons leave out the other methods' values that involve this charge, as a film's means always do. They leave out those values in every method where HSE06's hole didn't stay at the defect, and r²SCAN's lies over 0.2 eV above one that spread or went elsewhere. A formation energy has the Fermi level at the same method's conduction edge, counts O from ½O₂ at rest, and has Kumagai and Oba's correction for a charge's images. A level (q/q′) is the Fermi level at which those charges' lowest forms tie. Unless they say otherwise, levels are counted from the same method's conduction edge in the perfect cell, with its atoms at rest, so a positive one is in the band. The valence edge is that cell's highest filled level, and a level under it means that the holes would rather be in the band. Two charges' forms may lie at different places, and what is calculated from both then includes the energy of that move. The edges are from a 2×2×2 mesh through Γ. Electrons that spread over more than a quarter of the atoms are the band's, and give no value. Atoms' charges and spins, lengths and harmonic wavenumbers are r²SCAN's, the last with all but the defect's own atoms held. A free energy adds the ideal gases, those atoms' modes and an O₂'s spin states, less the chosen O's three modes for each O of the film that those atoms include or replace, and no other change in the film's vibrations or edges. To see whether the glass itself had relaxed, each of r²SCAN's forms was undone and relaxed, which can miss a gain. A form one hop away wasn't, and may include one. It's the end of a hop that was recorded, and others may end lower. In, Ga and Zn count as bonded to O, F or N within 2.65, 2.35 and 2.5 Å, and to Cl within 0.35 more. Two anions are bonded within 2.1 Å, or 2.3 with Cl. A metal's count of O leaves out an added O₂. Its bond to O is broken or made if it passes that length by 0.15 Å on both sides. Coordinates are in Å from the middle of the defect's anions, or from the O that has most of a lone hole, as are a form's distances to the chosen site and to other forms. The film's change leaves out any atom that is added or taken out, with its bonds.", "film's_making": "The film is modelled by 7 cubic, periodic and stoichiometric cells of 156 atoms, with no surface and no hydrogen of their own. A learned potential cooled each from a melt, at 10 K/ps from 1,900 to 700 K, at no pressure. 1 more of this film's cells was dropped for beginning to crystallise. r²SCAN relaxed the cells to zero pressure, though a cube keeps a shear stress of about 1 GPa, and aged them: it put a vacancy (neutral, and +2) or a proton at each O, or a hydride beside each metal atom, relaxed, undid that and relaxed again, and kept any form that was over 0.04 eV lower with no O–O or metal–metal bond. A wider search can still find lower ones. A sputtered or ALD film isn't made so, and its structure may differ.", "known_errors": "At 30 sites of ten such defects in three compositions, r²SCAN's search was repeated with up to twice the starts and other random shakes. Of their 55 forms, 51 kept their energy within 0.05 eV. The other four differed by 0.3 to 0.5 eV (20 to 35% of r²SCAN's mean gap), two each way, so a search can miss a lower form. In cells four times as large, relaxed again in r²SCAN at the lower cutoff and with no new search, 55 formation energies moved by 0.13 eV, and 39 levels by 0.12 (root mean squares; both about 9% of that gap). Those of charged added O, of two holes and of two trapped electrons moved by up to 0.5. At the same structures, 16 r²SCAN levels differed in VASP by 0.04 eV, and 47 formation energies by 0.08 (root mean squares; 3 and 6% of that gap). From each method's conduction edge, 27 two-electron levels of added O, and of N, F or Cl in an O's place, lay on average 0.60 eV higher in r²SCAN than in the RPA with G₀W₀'s edge, and 0.42 higher in HSE06 (20 and 14% of G₀W₀'s gap). DD-PBE0's and HISS's differed from the RPA's by 2 and 4% of it (root mean squares).", "lab_check": "No energy or level of this defect in an amorphous film was compared with a measurement, so those and their trends with composition are unchecked. We found no sound measured energy of a peroxide of In, Ga or Zn. In crystals, the enthalpies of making Li₂O₂, SrO₂ and BaO₂ from their metals' oxides and O₂ were compared with measured ones, at 298 K and with r²SCAN's harmonic modes. HSE06's were too high by 0.29 eV for each added O (a root mean square; 49% of their size), which misses our bar of 0.2 eV, DD-PBE0's by 49%, HISS's by 41% and r²SCAN's by 27%. HSE06's changes between metals were off by 17% of the measured changes, within our bar of 50%. HSE06's gap of amorphous InGaZnO₄ is 21% under measured ones, and DD-PBE0's and HISS's are 8 to 9% over.", "cell": {"atoms": "In24 Zn48 O84", "side_Å": 12.48, "film's_density_g/cm³": 6.17}, "site": "cell 4, site 146, an O that was chosen at random, apart from its cell's others", "cell's_gap_eV": {"r²SCAN": 0.91, "HSE06": 2.02, "DD-PBE0": 2.7, "HISS": 2.91, "HSE06, relaxed": 2.09}, "calculated_static_permittivity_in_the_correction": 14.1, "charges": [{"charge": "0", "starting_structures": "45", "it_is": "a peroxide ion", "bonds": ["O–O at 1.484 Å"], "its_anions": [{"atom": "O", "its_metals_(and_how_many_O_each_has)": "Zn at 2.05 Å (4 O), Zn at 2.05 Å (4 O), Zn at 2.09 Å (4 O)", "Bader_charge_e": -0.74}, {"atom": "O", "its_metals_(and_how_many_O_each_has)": "Zn at 2.04 Å (4 O), In at 2.19 Å (5 O)", "Bader_charge_e": -0.69}], "from_the_chosen_site_Å": 2.96, "film's_change": {"furthest_move": "Zn by 0.52 Å", "move_over_0.5_Å": "1 Zn", "bonds_broken": "1 In–O"}, "atoms_within_3.5_Å_xyz": "O 0.33 -0.35 0.57; O -0.33 0.35 -0.57; Zn -1.22 -1.33 1.48; Zn 1.88 0.77 1.28; Zn -2.24 0.90 -0.14; Zn 0.99 -2.25 0.02; In 0.33 -0.43 -2.50; O 1.84 2.20 0.01; O -2.78 -0.92 0.48; O -0.24 -2.95 1.31; O 0.90 -2.41 -1.99; Zn 1.05 2.70 -1.69; O 0.24 1.57 -3.00", "its_own_atoms'_wavenumbers_cm⁻¹": [869, 461, 444, 319, 283, 236], "formation_energy_eV": {"r²SCAN": 0.58, "HSE06": 0.77, "DD-PBE0": 0.76, "HISS": 0.74, "HSE06, relaxed": 0.78}, "to_add_for_a_free_energy_eV": {"against": "0.2 bar of O₂"}}, {"charge": "−1", "starting_structures": "10, of which 10 spread the hole over many atoms", "no_form_in_r²SCAN": "r²SCAN found none here.", "the_hole_as_it_relaxed_in_HSE06_directly,_with_that_method's_lengths_and_spins": {"its_anions": [{"atom": "O", "its_metals_(and_how_many_O_each_has)": "In at 2.24 Å (6 O), In at 2.30 Å (5 O), Zn at 2.35 Å (5 O), In at 2.60 Å (6 O)", "spin": 0.78}], "atoms_with_at_least_0.1_of_the_hole's_spin": [{"atom": "O", "its_metals_(and_how_many_O_each_has)": "In at 2.24 Å (6 O), In at 2.30 Å (5 O), Zn at 2.35 Å (5 O), In at 2.60 Å (6 O)", "spin": 0.78, "is_the_defect's_own_atom": true}], "from_the_chosen_site_Å": 1.47, "from_the_other_charges'_forms_Å": {"0": 4.0, "−2": 0.1}, "film's_change": {"furthest_move": "O by 1.23 Å", "move_over_0.5_Å": "2 O and 2 Zn", "bonds_broken": "1 In–O and 1 Zn–O", "bonds_made": "2 Zn–O"}, "formation_energy_eV": {"HSE06, relaxed": 1.0}, "notes": ["This is from a second start. From the first, which isn't counted, the hole went to an O 5.5 Å away, where it lies 0.21 eV lower."]}}, {"charge": "−2", "starting_structures": "39", "it_is": "an oxide ion", "its_anions": [{"atom": "O", "its_metals_(and_how_many_O_each_has)": "Zn at 2.08 Å (4 O), In at 2.14 Å (6 O), In at 2.20 Å (5 O), In at 2.39 Å (6 O)", "Bader_charge_e": -1.29}], "from_the_chosen_site_Å": 1.4, "film's_change": {"furthest_move": "O by 1.34 Å", "move_over_0.5_Å": "2 O and 2 Zn", "bonds_broken": "1 In–O and 1 Zn–O", "bonds_made": "2 Zn–O"}, "atoms_within_3.5_Å_xyz": "O 0.00 0.00 0.00; Zn 0.73 -0.67 -1.82; In -0.37 -1.32 1.64; In -1.80 1.25 0.21; In 2.35 0.35 0.19; O -1.40 0.64 2.21; O 1.92 -1.33 1.36; Zn 0.32 1.67 2.15; O 1.57 2.25 0.71; O 1.75 1.01 -2.09; O -1.02 -0.85 -2.62; O -2.30 -1.77 0.73; O -0.99 2.54 -1.28; Zn 1.05 2.58 -1.23; O 1.27 -2.44 -1.32; In -2.30 -1.87 -1.34; O -3.05 0.32 -1.21", "its_own_atoms'_wavenumbers_cm⁻¹": [486, 438, 296], "formation_energy_eV": {"r²SCAN": -0.48, "HSE06": -0.47, "DD-PBE0": -1.08, "HISS": -1.22, "HSE06, relaxed": -0.53}, "of_which_the_images'_correction_in_r²SCAN_eV": 0.35, "to_add_for_a_free_energy_eV": {"against": "0.2 bar of O₂"}}], "between_the_charges'_forms_in_r²SCAN_Å": {"0 and −2": 3.9}, "levels_from_the_conduction_edge_eV": {"(0/−2)": {"r²SCAN": -0.53, "HSE06": -0.62, "DD-PBE0": -0.92, "HISS": -0.98, "HSE06, relaxed": -0.65}, "(0/−1)": {"HSE06, relaxed": 0.22}, "(−1/−2)": {"HSE06, relaxed": -1.52}}, "those_levels_over_the_valence_edge_eV": {"(0/−2)": {"r²SCAN": 0.38, "HSE06": 1.4, "DD-PBE0": 1.78, "HISS": 1.92, "HSE06, relaxed": 1.44}, "(0/−1)": {"HSE06, relaxed": 2.31}, "(−1/−2)": {"HSE06, relaxed": 0.57}}, "correlation_energy_U,_the_second_electron's_level_less_the_first's_eV": {"HSE06, relaxed": -1.74}, "stablest_of_these_charges_at_the_conduction_edge,_before_any_hop": {"r²SCAN": "−2", "HSE06": "−2", "DD-PBE0": "−2", "HISS": "−2", "HSE06, relaxed": "−2"}, "those_methods_agree_on_it": true, "note_on_the_runs": "A run of rough relaxations has up to four, with the time of all and the steps of the longest.", "run_times": ["rough r²SCAN relaxations of a search, in our DFT code, 35 runs (156 to 157 atoms): 125 to 1,053 s each on 4 vCPUs (AMD EPYC, Intel Xeon).", "relaxations with a learned potential, and not DFT, 2 runs (157 atoms): 5 to 6 s each on one shared H100.", "r²SCAN relaxation and single point, in our DFT code, 2 runs (157 atoms): 136 to 305 s each on 8 vCPUs (Intel Xeon).", "single points in HSE06, DD-PBE0, HISS, with the search for lower states, in our DFT code, 2 runs (157 atoms): 39 to 40 s each on one H100.", "HSE06 relaxation and single point, in our DFT code, 4 runs (157 atoms): 21 to 73 s each on one H100.", "r²SCAN force constants by finite differences, in our DFT code, 3 runs (156 to 157 atoms): 181 to 725 s each on 8 vCPUs (AMD EPYC, Intel Xeon).", "the molecule O₂ in each method, in our DFT code (2 atoms): 65 s on one H200.", "rough r²SCAN relaxations of a search, in our DFT code (156 atoms): 7 s on one H200.", "r²SCAN relaxation and single point, in our DFT code (156 atoms): 18 s on one H200.", "single points in HSE06, DD-PBE0, HISS, with the search for lower states, in our DFT code (156 atoms): 35 s on one H200.", "HSE06 relaxation and single point, in our DFT code (156 atoms): 27 s on one H200.", "single points in r²SCAN, HSE06, DD-PBE0, HISS, with the search for lower states, in our DFT code (156 atoms): 111 s on one H200.", "single points in HSE06, with the search for lower states, in our DFT code (156 atoms): 34 s on one H200."]}